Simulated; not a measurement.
{"fragment": "SiH2I2", "formula": "SiH2I2", "covered_by": "Si*, 14 in the cell, or 14.4 a nm²", "face": "CsCl-type RuSi(110)", "about": "Part of a network of reactions for the thermal atomic layer deposition of RuSi on itself. The slab was cut from the crystal at rev-vdW-DF2's lattice (a = 2.931 Å), and is 6.3 Å thick, with its lowest 50% of atoms held and Ru and Si outermost. In rev-vdW-DF2 it had the lowest surface energy of 8 endings of 5 low-index faces that aren't polar, each in its smallest cell, at chemical potentials midway between those of the film's equilibria with its two neighbouring solids. In rev-vdW-DF2's tests of this slab with Cl, CO and an adatom, a finer k-mesh than the energies' moved an energy of adsorption by up to 0.03 eV (1.5%), a wider cell (where the site was the same) by 0.02 eV (1.1%), and more held layers by 0.04 eV (2.2%), where the percentages are of those energies' mean size. The film is taken to be this form of the crystal, though it may grow in another, or be amorphous.", "method": "Plane-wave PAW DFT in our DFT code. rev-vdW-DF2 made the structures and vibrations, from starts that learned potentials proposed, and r²SCAN+rVV10, optB88-vdW and RPBE are single points on those structures. optB88-vdW is close kin to rev-vdW-DF2, so their agreement shows little. RPBE has no dispersion, so it binds large fragments too weakly, to the slab and to each other. A star marks what is adsorbed. Energies are electronic, with no zero-point energy unless they say so. PET-MAD ran with D3 dispersion. The slab is Ru32Si32, with its lowest 32 atoms held, in a cell of 0.97 nm² by 27.5 Å, with a dipole correction. Its k-mesh is 2×2 shifted for structures and 3×3 for energies, which are extrapolated from a Gaussian smearing of 0.2 eV. Each energy had a search for lower electronic states. rev-vdW-DF2's also tested for a magnet, and the other methods have spin only where it found one. In a bond or a structure the slab's atoms are marked (s) and the layer's (l), and z is from the slab's highest atom under the layer alone. Atoms count as bonded within 1.22 times the sum of their covalent radii plus 0.1 Å, and hollows of different stacking aren't told apart. Wavenumbers are with the slab held still, so by the reduced mass the stretch of a bond to one of its atoms is too low, by up to about half where that atom is much the lighter. The layer is held still too, so the stretch of a heavy atom's bond to one of its light atoms can be several times too low. The layer serves as the surface. Its atoms stay near their places in the lowest arrangement found in which all touch the slab, and none of the slab's moves by over about 1.8 Å. Each energy is taken against that layer alone. Whatever the equation names is added to the whole layer. Whether such a layer would form, or last at a process's temperature, isn't tested here.", "the_layer_alone_in_rev-vdW-DF2": {"copies_by_their_bonds": {"Si to 1 Ru and 1 Si": 10, "Si to 2 Ru and 1 Si": 4}, "contacts_of_bonding_length_between_copies": {"Si–Si": 22}}, "known_errors": ["Against 9 binding energies of H, O and small molecules on Ru, Rh and Ir, derived from measurements, the mean absolute error was 0.33 eV (29% of the mean size) in rev-vdW-DF2, 0.49 (43%) in r²SCAN+rVV10, 0.33 (29%) in optB88-vdW and 0.29 (25%) in RPBE. In rev-vdW-DF2, all of them were too strong. RPBE's error is mostly that of NH₃ and two alkanes, which it binds too weakly or not at all. In rev-vdW-DF2, 7 differences between them of over 0.2 eV (0.61 on average) were 25% off, and 100% had the right sign. So rev-vdW-DF2 missed our pass mark (0.2 eV and 25%, with differences under 50% off and 85% right in sign). Trends between faces are barely tested. No measured case had a halogen, a precursor or a large ligand, or was on Mo or a compound.", "That check is of clean faces. Among spectators only two values were checked, water's binding among O on Ru and CO's barrier to burning among O on Rh (with 0.44 of a layer, against the measured 0.5), and the mean absolute error was 0.18 eV (20% of the mean size) in rev-vdW-DF2, 0.33 (37%) in r²SCAN+rVV10, 0.18 (21%) in optB88-vdW and 0.27 (30%) in RPBE. These are too few for a pass.", "A lower arrangement may exist. A fragment that is no step's reactant has seldom had such a start.", "Of 161 random states and tops on covered faces, a search twice as long from another seed found one lower by over 0.1 eV for 29 (18%), by 1.12 eV at most, and only a higher one for 25. It found one for 1 of the 2 that had none.", "In 14 random cases with no spin in the narrower cells, VASP's r²SCAN+rVV10 gave the saddles' heights over their two ends within 0.008 eV of this program's on average (1.0% of their mean size), and 0.04 eV at worst."], "search": "The learned potential PET-MAD relaxed 112 starts, and then 64 changes to the lowest. The starts brought the free molecule down onto the layer, so a lower form may lie behind a barrier. Another learned potential relaxed the lowest again, with more starts. DFT relaxed 5 of the proposed structures.", "reaction": "SiH2I2(g) → SiH2I2*", "its_energy_eV": {"covered": {"rev-vdW-DF2": -0.55, "r²SCAN+rVV10": -0.54, "optB88-vdW": -0.66, "RPBE": 0.22, "range": "0.88 eV, 179% of their mean size (0.12 eV without RPBE)", "signs": "differ, but only by RPBE's"}, "clean": {"rev-vdW-DF2": -1.89, "r²SCAN+rVV10": -2.08, "optB88-vdW": -1.72, "RPBE": -0.8}}, "rise_from_the_clean_face_eV": {"rev-vdW-DF2": 1.34, "r²SCAN+rVV10": 1.54, "optB88-vdW": 1.07, "RPBE": 1.02, "range": "0.52 eV, 42% of their mean size (0.47 eV without RPBE)", "signs": "agree"}, "in_rev-vdW-DF2": {"bonded": "no bond to the slab", "bonded_on_the_clean_face": "Si to 2 Ru; H to 1 Ru (×2)", "bonds_to_the_slab_Å": "none, and the nearest contact is 3.15 Å", "own_bonds_Å": {"I1–Si2": 2.46, "Si2–H3": 1.49, "Si2–H4": 1.49, "Si2–I5": 2.46}, "bader_charge_e": -0.0, "bader_charges_e": {"I1": -0.51, "Si2": 2.26, "H3": -0.62, "H4": -0.63, "I5": -0.5}, "work_function_eV": {"the_layer_alone": 4.31, "with_it": 4.19}, "wavenumbers_cm-1": "6 13 16 30 31 74 80 307 368 464 629 745 879 2148 2186", "structure_Å": "I1 0.00 0.00 5.83; Si2 -2.01 1.41 5.86; H3 -2.78 1.09 7.09; H4 -2.79 1.14 4.62; I5 -1.46 3.81 5.92"}, "notes": ["SiH2I2* is bound differently on the clean face (Si to 2 Ru; H to 1 Ru (×2)), so the two faces' values are of unlike states."], "doubts": ["Some of these results are doubtful; see the notes after them."], "notes_on_the_results": {"doubts": ["On PET-MAD 80 of 112 starts of SiH2I2* on the clean face broke up, so it may split as it lands. Its state is only the lowest that stayed whole."]}, "run_times": ["a search for a fragment's layers with the learned potential PET-MAD (84 atoms): 1,604 s on 16 vCPUs (AMD EPYC).", "anneals by molecular dynamics, and relaxations with a learned potential, and not DFT (78 atoms): 102 s on one shared H100.", "relaxations with a learned potential, and not DFT, 2 runs (78 to 83 atoms): 2 to 6 s each on one shared H100.", "rev-vdW-DF2 relaxation of a slab in our DFT code, 9 runs (78 to 83 atoms): 53 to 229 s each on 16 vCPUs (AMD EPYC, Intel Xeon).", "rev-vdW-DF2 single point on a slab in our DFT code, with a search for lower electronic states, 4 runs (78 to 83 atoms): 35 to 477 s each on 16 vCPUs (AMD EPYC, Intel Xeon).", "a search for a fragment's poses with the learned potential PET-MAD (83 atoms): 723 s on 16 vCPUs (Intel Xeon).", "r²SCAN+rVV10 single point on a slab in our DFT code, with a search for lower electronic states, 2 runs (78 to 83 atoms): 134 to 388 s each on 16 vCPUs (Intel Xeon).", "optB88-vdW single point on a slab in our DFT code, with a search for lower electronic states, 2 runs (78 to 83 atoms): 30 to 39 s each on 16 vCPUs (AMD EPYC).", "RPBE single point on a slab in our DFT code, with a search for lower electronic states, 2 runs (78 to 83 atoms): 29 s each on 16 vCPUs (AMD EPYC).", "rev-vdW-DF2 force constants of an adsorbate by finite differences in our DFT code (83 atoms): 297 s on 16 vCPUs (AMD EPYC)."]}